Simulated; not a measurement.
{"formula": "CaNiSnO(PO4)2", "space_group": "Pnma", "property": "Bader charges", "method": {"name": "r²SCAN+U (U = 2.4 eV on Ni), with Bader's analysis of the density", "program": "our DFT code", "known_error": "In our tests on over 100 crystals, our DFT code's and VASP's mean charges of an element differed by 0.01 e in the median, and by about 0.3 e at most, in perchlorates, where our DFT code's match a calculation with all the electrons."}, "notes": ["Sites are numbered by element in the order of the structure's list, and are given only where an element's atoms differ by 0.05 e or more.", "A Bader charge is not an oxidation state: in a salt it's usually smaller, and in an alloy it also counts how the atoms share the space.", "Our own script averages the atoms' charges, and gives any maximum of the density on a bond between two like atoms of a non-metal or metalloid to those atoms.", "The values leave out spin–orbit coupling.", "The remaining notes are on the crystal's structure and ground state.", "In our tests on oxides of divalent Mn or Ni, the gap in r²SCAN with a U was mostly too narrow, by up to 1.8 eV.", "r²SCAN+U can choose the wrong magnetic order, or give one to a crystal that really has none."], "structure": {"cell": {"a": 14.222, "b": 6.545, "c": 7.563}, "sites": [["Ca", "4c", 0.2079, 0.25, 0.0877], ["Ni", "4a", 0, 0, 0], ["Sn", "4c", 0.1194, 0.25, 0.6516], ["P", "4c", 0.313, 0.25, 0.6188], ["P", "4c", 0.4316, 0.25, 0.1449], ["O", "4c", 0.0015, 0.25, 0.5076], ["O", "4c", 0.0636, 0.25, 0.8851], ["O", "4c", 0.2328, 0.25, 0.4726], ["O", "4c", 0.2517, 0.25, 0.7899], ["O", "4c", 0.4814, 0.25, 0.3223], ["O", "8d", 0.1294, 0.5553, 0.1098], ["O", "8d", 0.1365, 0.5662, 0.6272]], "relaxed_in": "r²SCAN+U (U = 2.4 eV on Ni)", "starting_structure": "a calculated one from the Materials Project"}, "values": {"mean_charges_e": {"Ca": 1.68, "Ni": 1.41, "Sn": 2.65, "P": 3.88, "O": -1.5}, "charges_of_unlike_sites_e": {"O1": -1.53, "O2": -1.28, "O3": -1.5, "O4": -1.53, "O5": -1.53, "O6": -1.54, "O7": -1.53}, "mean_basin_volumes_Å3": {"Ca": 12.7, "Ni": 9.2, "Sn": 10.1, "P": 2.8, "O": 15.4}}, "ground_state": {"method": "r²SCAN+U", "program": "our DFT code", "energy_above_hull_meV_per_atom": 30, "magnetic_order": "antiferromagnetic"}, "run_times": {"this_property": ["Our DFT code, r²SCAN+U single point with Bader charges (56 atoms, 60 k-points, spin-polarised): 2.7 min on 16 vCPUs (AMD EPYC)."]}}